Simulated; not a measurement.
{"formula": "MgNi2O3", "space_group": "P-3m1", "property": "Bader charges", "method": {"name": "r²SCAN+U (U = 2.4 eV on Ni), with Bader's analysis of the density", "program": "our DFT code", "known_error": "In our tests on over 100 crystals, our DFT code's and VASP's mean charges of an element differed by 0.01 e in the median, and by about 0.3 e at most, in perchlorates, where our DFT code's match a calculation with all the electrons."}, "notes": ["Sites are numbered by element in the order of the structure's list, and are given only where an element's atoms differ by 0.05 e or more.", "A Bader charge is not an oxidation state: in a salt it's usually smaller, and in an alloy it also counts how the atoms share the space.", "Our own script averages the atoms' charges, and gives any maximum of the density on a bond between two like atoms of a non-metal or metalloid to those atoms.", "The remaining notes are on the crystal's structure and ground state.", "In our tests on oxides of divalent Mn or Ni, the gap in r²SCAN with a U was mostly too narrow, by up to 1.8 eV.", "r²SCAN+U can choose the wrong magnetic order, or give one to a crystal that really has none."], "caution": "The crystal's structure or ground state is in some doubt; see the notes after the results.", "structure": {"cell": {"a": 2.971, "c": 7.21}, "sites": [["Mg", "1a", 0, 0, 0], ["Ni", "2d", "1/3", "2/3", 0.3329], ["O", "1b", 0, 0, 0.5], ["O", "2d", "1/3", "2/3", 0.8353]], "relaxed_in": "r²SCAN+U (U = 2.4 eV on Ni)", "starting_structure": "a calculated one from the Open Quantum Materials Database"}, "values": {"mean_charges_e": {"Mg": 1.75, "Ni": 1.29, "O": -1.44}, "charges_of_unlike_sites_e": {"O1": -1.3, "O2": -1.51}, "mean_basin_volumes_Å3": {"Mg": 4.4, "Ni": 8.4, "O": 11.3}}, "ground_state": {"method": "r²SCAN+U", "program": "our DFT code", "energy_above_hull_meV_per_atom": 11, "magnetic_order": "antiferromagnetic"}, "notes_on_the_results": {"notes": ["The remaining notes are on the crystal's structure and ground state.", "Another structure of this formula, one from OQMD in space group Immm, lies 8 meV per atom below the crystal."]}, "run_times": {"this_property": ["Our DFT code, r²SCAN+U single point with Bader charges (6 atoms, 735 k-points, spin-polarised): 26 s on 4 vCPUs (AMD EPYC)."]}}